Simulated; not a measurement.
{"formula": "La5Sn3Br", "space_group": "P6_3/mcm", "property": "phonon spectrum", "method": {"name": "harmonic phonons by finite displacements in r²SCAN", "program": "The DFT code for the forces and phonopy 4.13 for the interpolation, with our own scripts for the force constants and sums", "known_error": "In our tests on crystals that r²SCAN makes magnetic metals, the highest optical frequency at Γ, without any longitudinal shift, was typically 4% from the measured one and at worst 19% (12 crystals), but it gave a stable ferromagnet (hcp Co) a large imaginary mode in two programs."}, "notes": ["The force constants are from frozen waves at 4 distinct wavevectors, on a superlattice that is at least 14 Å across.", "The electrons are smeared by 0.15 eV, which weakens any anomaly that comes from the Fermi surface.", "The sums over the modes are given whether or not the crystal survives to each temperature, and leave out anharmonicity, thermal expansion, the electrons' part and the spins' part.", "The k-points can move a metal's low modes far: in our tests a denser mesh raised one by half in one metal, and made a large imaginary one real in another.", "The spectrum is that of this magnetic state, and weak moments that the real metal lacks could hide an instability.", "An instability that the Fermi surface causes between the calculated wavevectors could be missed, as could a weak one to a uniform strain.", "The Debye temperature is that of a Debye spectrum with the same mean frequency, and can lie far from the usual one, which rests on the sound waves.", "The dispersion's lines are in the reciprocal axes of the conventional cell, and run from Γ up to the wave that doubles the primitive cell. A point with * is interpolated, which is least sure for the lowest branches, and can make a real mode imaginary.", "The values leave out spin–orbit coupling.", "The remaining notes are on the crystal's structure and ground state.", "r²SCAN can give a metal moments that are too large, or that the real one lacks, and can choose the wrong order."], "caution": "Some of these results are doubtful; see the notes after them.", "structure": {"cell": {"a": 9.71, "c": 7.042}, "sites": [["La", "4d", "1/3", "2/3", 0], ["La", "6g", 0.2698, 0, 0.25], ["Sn", "6g", 0.6138, 0, 0.25], ["Br", "2b", 0, 0, 0]], "relaxed_in": "r²SCAN", "starting_structure": "a measured one from the Crystallography Open Database"}, "values": {"has_imaginary_modes": false, "highest_frequency_cm-1": 162, "optical_frequencies_at_gamma_cm-1": [45, 45, 64, 64, 66, 66, 66, 67, 67, 67, 69, 69, 73, 73, 75, 76, 76, 78, 78, 83, 83, 84, 87, 88, 93, 93, 97, 97, 102, 102, 102, 105, 105, 111, 114, 114, 115, 115, 120, 122, 122, 123, 128, 128, 128, 129, 130, 130, 139, 139, 162], "frequencies_at_zone_boundary_cm-1": {"M": [37, 42, 42, 43, 44, 56, 61, 62, 64, 66, 70, 71, 72, 72, 73, 75, 76, 77, 77, 77, 77, 78, 80, 80, 81, 86, 87, 88, 91, 93, 93, 96, 99, 100, 105, 105, 107, 111, 113, 116, 118, 121, 121, 122, 123, 123, 124, 127, 129, 131, 136, 142, 145, 161], "A": [46, 46, 46, 46, 56, 56, 56, 56, 57, 57, 62, 62, 62, 62, 71, 71, 72, 72, 80, 80, 80, 80, 86, 86, 86, 86, 86, 86, 94, 94, 97, 97, 105, 105, 105, 105, 114, 114, 114, 114, 124, 124, 128, 128, 130, 130, 130, 130, 131, 131, 131, 131, 142, 142], "L": [50, 50, 50, 50, 52, 52, 57, 57, 59, 59, 65, 65, 65, 65, 75, 75, 76, 76, 78, 78, 82, 82, 84, 84, 85, 85, 89, 89, 91, 91, 92, 92, 101, 101, 102, 102, 111, 111, 120, 120, 122, 122, 122, 122, 125, 125, 130, 130, 136, 136, 139, 139, 140, 140]}, "dispersion_cm-1": {"(ζ, 0, 0)": {"ζ = 0": [0, 0, 0, 45, 45, 64, 64, 66, 66, 66, 67, 67, 67, 69, 69, 73, 73, 75, 76, 76, 78, 78, 83, 83, 84, 87, 88, 93, 93, 97, 97, 102, 102, 102, 105, 105, 111, 114, 114, 115, 115, 120, 122, 122, 123, 128, 128, 128, 129, 130, 130, 139, 139, 162], "ζ = 1/4*": [21, 23, 40, 44, 49, 56, 58, 63, 64, 66, 66, 67, 68, 72, 73, 73, 75, 76, 77, 78, 80, 80, 81, 84, 84, 85, 87, 90, 92, 95, 97, 98, 99, 102, 103, 106, 111, 113, 113, 115, 117, 120, 122, 122, 122, 123, 126, 129, 129, 129, 134, 141, 142, 161], "ζ = 1/2": [37, 42, 42, 43, 44, 56, 61, 62, 64, 66, 70, 71, 72, 72, 73, 75, 76, 77, 77, 77, 77, 78, 80, 80, 81, 86, 87, 88, 91, 93, 93, 96, 99, 100, 105, 105, 107, 111, 113, 116, 118, 121, 121, 122, 123, 123, 124, 127, 129, 131, 136, 142, 145, 161]}, "(ζ, ζ, 0)": {"ζ = 0": [0, 0, 0, 45, 45, 64, 64, 66, 66, 66, 67, 67, 67, 69, 69, 73, 73, 75, 76, 76, 78, 78, 83, 83, 84, 87, 88, 93, 93, 97, 97, 102, 102, 102, 105, 105, 111, 114, 114, 115, 115, 120, 122, 122, 123, 128, 128, 128, 129, 130, 130, 139, 139, 162], "ζ = 1/3*": [39, 46, 48, 48, 48, 53, 53, 58, 58, 68, 68, 70, 70, 73, 75, 75, 75, 78, 78, 79, 79, 79, 80, 83, 88, 89, 89, 90, 90, 90, 94, 94, 94, 96, 96, 100, 111, 111, 111, 119, 120, 120, 123, 123, 123, 124, 125, 125, 130, 130, 134, 144, 144, 160], "ζ = 1/2": [37, 42, 42, 43, 44, 56, 61, 62, 64, 66, 70, 71, 72, 72, 73, 75, 76, 77, 77, 77, 77, 78, 80, 80, 81, 86, 87, 88, 91, 93, 93, 96, 99, 100, 105, 105, 107, 111, 113, 116, 118, 121, 121, 122, 123, 123, 124, 127, 129, 131, 136, 142, 145, 161]}, "(0, 0, ζ)": {"ζ = 0": [0, 0, 0, 45, 45, 64, 64, 66, 66, 66, 67, 67, 67, 69, 69, 73, 73, 75, 76, 76, 78, 78, 83, 83, 84, 87, 88, 93, 93, 97, 97, 102, 102, 102, 105, 105, 111, 114, 114, 115, 115, 120, 122, 122, 123, 128, 128, 128, 129, 130, 130, 139, 139, 162], "ζ = 1/4*": [25, 25, 37, 49, 49, 61, 61, 62, 62, 63, 63, 65, 68, 69, 69, 69, 73, 74, 74, 77, 77, 82, 84, 85, 85, 88, 90, 93, 93, 93, 94, 101, 104, 104, 105, 105, 113, 113, 115, 115, 118, 123, 123, 125, 125, 128, 129, 129, 130, 130, 130, 137, 137, 157], "ζ = 1/2": [46, 46, 46, 46, 56, 56, 56, 56, 57, 57, 62, 62, 62, 62, 71, 71, 72, 72, 80, 80, 80, 80, 86, 86, 86, 86, 86, 86, 94, 94, 97, 97, 105, 105, 105, 105, 114, 114, 114, 114, 124, 124, 128, 128, 130, 130, 130, 130, 131, 131, 131, 131, 142, 142]}}, "density_of_states": {"bin_width_cm-1": 10, "percent_of_modes": [0, 0, 1, 1, 5, 8, 10, 14, 12, 11, 5, 9, 15, 6, 3, 1, 0]}, "mean_frequency_cm-1": 92, "mean_frequency_by_element_cm-1": {"La": 85, "Sn": 94, "Br": 120}, "debye_temperature_of_the_mean_frequency_K": 177, "widest_gap_cm-1": 0, "zero_point_energy_meV_per_atom": 17.1, "vibrational_free_energy_meV_per_atom": {"50 K": 16, "100 K": 8, "200 K": -23, "298 K": -66, "600 K": -243, "1000 K": -537}, "vibrational_entropy_J_per_K_mol_atoms": {"50 K": 8.5, "100 K": 21.2, "200 K": 37.1, "298 K": 46.8, "600 K": 64.1, "1000 K": 76.8}, "isochoric_heat_capacity_J_per_K_mol_atoms": {"50 K": 14.5, "100 K": 21.4, "200 K": 24.0, "298 K": 24.5, "600 K": 24.8, "1000 K": 24.9}, "isochoric_specific_heat_at_298_K_J_per_g_K": 0.195, "mean_on_site_force_constant_N_per_m": {"La": 66, "Sn": 67, "Br": 72}, "rms_displacement_along_one_axis_at_298_K_Å": {"La": 0.103, "Sn": 0.101, "Br": 0.098}, "rms_displacement_along_one_axis_at_0_K_Å": {"La": 0.04, "Sn": 0.041, "Br": 0.044}, "rms_displacement_by_axis_at_298_K_Å": {"La": {"c": 0.109, "perpendicular to c": 0.099}, "Sn": {"c": 0.116, "perpendicular to c": 0.092}, "Br": {"c": 0.096, "perpendicular to c": 0.099}}}, "ground_state": {"method": "r²SCAN", "program": "dft", "energy_above_hull_meV_per_atom": 0, "magnetic_order": "ferromagnetic"}, "notes_on_the_results": {"notes": ["Those differ slightly, which adds to the error of any difference between the runs, and can by itself fail a check.", "The zone's boundary is listed only where a wave doubles the cell. The softest mode there has 76% of its kinetic energy on La, 13% on Br and 11% on Sn, and moves the atoms mostly along c.", "The spectrum has no gap wider than 6 cm⁻¹.", "The forces are those of its calculated ferromagnetic order at 0 K."]}, "run_times": {"this_property": ["r²SCAN single point, 9 runs (18 atoms, 288 k-points, spin-polarised): 1.7 to 16 min each on 16 vCPUs (Intel Xeon), summing to 85 min.", "r²SCAN single point, 3 runs (36 atoms, 144 k-points, spin-polarised): 13 to 16 min each on 32 vCPUs (Intel Xeon), summing to 42 min.", "r²SCAN single point, 10 runs (36 atoms, 144 k-points, spin-polarised): 2.5 to 3.9 h each on 16 vCPUs (Intel Xeon), summing to 31 h.", "r²SCAN single point, 8 runs (36 atoms, 144 k-points, spin-polarised): 32 to 46 min each on 32 vCPUs (Intel Xeon), summing to 4.7 h.", "phonopy, phonon spectrum and thermal properties from given force constants (18 atoms): 1 s on 4 vCPUs (AMD EPYC).", "phonopy, phonon density of states from given force constants (18 atoms): 1 s on 4 vCPUs (AMD EPYC).", "phonopy, phonon dispersion from given force constants (18 atoms): 1 s on 4 vCPUs (AMD EPYC).", "Together these used 687 vCPU-hours."]}}